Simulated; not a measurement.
{"title": "Selective deposition: binding and first reactions of SiMe₃(OMe) [methoxytrimethylsilane] on bare Cu(111)", "notation": "A star marks what is bound to the surface. Me is methyl and OMe is methoxo.", "series": [{"series": "Selective deposition: SiMe₃(OMe) [methoxytrimethylsilane] on each surface", "what_changes": "the surface"}, {"series": "Selective deposition: each inhibitor on bare Cu(111)", "what_changes": "the inhibitor"}], "method": {"slab": "The slab was cut from the bulk crystal, with 4 atomic layers. The lowest 2 are held at the bulk's places. For this record DFT relaxed all but the 32 held atoms of the slab's 64 (Cu₆₄), in a periodic cell of 10.07 by 10.07 Å at 120° (0.88 nm²) that is 27.5 Å high.", "dft": "Plane-wave PAW DFT, with a cutoff of 540 eV (around which the plane waves fade out), a 4×4 mesh of k-points shifted from Γ by 0.5 and 0.5 of a step, Gaussian smearing of 0.2 eV and a dipole correction. Each gas is one molecule in a box, at the same cutoff. Structures were converged on r²SCAN+rVV10's own forces, to 0.03 eV/Å unless a doubt says otherwise, by our optimiser, in which a learned potential only chooses the next point. Each energy is then a single point with a search for lower electronic states, magnetic ones included. The values in optB88-vdW, rev-vdW-DF2 and RPBE are such single points on r²SCAN+rVV10's structures, and not those methods' own minima or saddles. RPBE has no dispersion term, so can put a state that dispersion binds, as it does a large adsorbed molecule, far too high.", "search_for_poses": "Poses of the whole molecule were proposed by the learned potential PET-MAD-S 1.6.0 and another learned potential, from 240 starts and by brief heating. DFT relaxed 6 of the lowest. The bound state is the lowest that stayed whole, of those and of the reactions' own starts, and a lower one may exist.", "search_for_reactions": "The sorts of reaction were chosen by rule, from the molecule's groups and the face's sites. Each was searched with the potential PET-MAD (PET-MAD-S 1.6, learned from r²SCAN without spin), with D3(BJ) added, from many docked starts at a few sites of each kind and from the lowest poses, by climbing from half-made bonds and by driving them. DFT followed the likeliest paths of the likeliest sorts, going by their tops and by how firmly their products are held. A product is its own path's, and a lower one may lie at another site. A saddle has a negative curvature in DFT, and was followed down on both sides. No barrier was searched for between the gas, the bound state and a path's own start. A lower path, or another reaction altogether, may exist.", "warnings": "The optimiser's points go through the program's interface for dynamics, which can warn of a trajectory's energy whenever the search jumps to an unrelated structure. A real change of electronic state at a given structure shows against its single point, and is then listed as a doubt.", "states": "All of these are r²SCAN+rVV10's, unless a key names another method. An atom's number is its place in the cell, and a bonded neighbour is any atom within about 1.3 times the sum of the covalent radii, which at a saddle can be a mere contact. Energies count from the surface before the step, with any arriving gas far away. An imaginary wavenumber is from DFT's curvature along a direction that the optimiser's model gave, so its size is a lower limit. Where a molecule has no bound empty level, its LUMO is a state of its box. A d band's centre is taken from 10 eV below the Fermi level to 5 eV above. The dipole is the whole cell's, and is positive where its positive end is on top. Lists of vibrations hold the other atoms still, and so can give a smaller imaginary one. Positions are those of the molecule and the atoms that hold it, with the vacuum along +z."}, "known_errors": ["This method's transition states missed our check against measurements: r²SCAN+rVV10 put 18 of 19, mostly of small molecules on silicon and metals, lower against the gas than experiments do, and was off by 0.38 eV on average (76% of their mean size, or 3.7 decades in a rate at 250 °C), and rev-vdW-DF2 by 0.30 eV (59%). A second check judged r²SCAN+rVV10's mean errors by pass marks that we fixed beforehand. Its measurements are mostly of small molecules, and its desorptions mostly of weakly bound ones, near 200 K. The 55 free-energy barriers to desorption from metals were 22% off, mostly too high, which passes, but is no better than guessing one value for all (rev-vdW-DF2 was 30% off, mostly too low, and misses). Without Au and Ag r²SCAN+rVV10's error is 32%, which would miss. The 31 on bare oxides and graphite were 18% off, which passes (rev-vdW-DF2 was 29% off, and misses). The 20 prefactors of desorption were 1.5 decades off, mostly too high, which only just passes, but is no better than guessing one value for all. The 16 free-energy barriers to a first reaction on metals were 26% off, mostly too low, which misses (rev-vdW-DF2 was 26% off, mostly too low, and misses). The 14 free-energy barriers to a layer's decomposition on metals were 51% off, mostly too high, which misses, and is no better than guessing one value for all (rev-vdW-DF2 was 50% off, and misses). The worst was four times too high, in a perfect layer that left its fragments no free site, and 3 more layers gave no value. The 10 chances that a precursor reacts at a collision were 4.2 decades off, too high in 8, which misses, and is no better than guessing one value for all (rev-vdW-DF2 was 4.0 decades off, too high in 8, and misses). About half of those references are our estimates from the dose that saturates a face, whereas the calculation is for its best site. The 12 chances that H₂ or CH₄ reacts at a collision with a metal were 1.6 decades off, too high in 12, which passes (rev-vdW-DF2 was 1.0 decades off, too high in 10, and passes). The 43 full layers' densities were 27% off, which misses. On metals the outcome was right for 42 of 43 molecules that react on heating, and 18 of 27 that leave whole, which misses. Another 5 of its slowest cases hadn't ended. No rate was checked for a precursor of Mo, Ru or Hf, on a native oxide, or for any precursor on a layer.", "In r²SCAN+rVV10, 39 bound states moved by 0.02 eV on average (1% of the binding), and by 0.2 eV at most. The tops of 34 fastest reactions moved by 0.11 eV (11% of the barrier): four were lower by 0.1 to 0.5 eV, and three were higher, the worst by 0.8 and 1.2 eV. Once a slower reaction's top fell by 0.5 eV, which made it the fastest. Both searches share their potentials and their rules for sites, so they can miss the same path.", "Outside the rates, energies are electronic ones, extrapolated to no smearing, with no zero-point, thermal or entropy terms and no spin–orbit coupling. They hold for this slab and coverage, and the slab's size wasn't varied for this case.", "The face is one ideal slab, without steps, defects or impurities other than any that its description names, and it carries one such molecule in each cell.", "These are calculated steps on ideal slabs, and no forecast of whether or where a film grows, even where the methods agree. A rule that we built on such steps called 22 of 50 published cases of selective deposition rightly (44%), where always saying “no selectivity” gets 25."], "binding": {"value": {"quantity": "adsorption energy, which is negative where it binds. With its sign turned it's the barrier to desorption, if none lies in the way of adsorption", "eV": {"r²SCAN+rVV10": -0.69, "optB88-vdW": -0.6, "rev-vdW-DF2": -0.46, "RPBE": 0.6}, "agreement": "The slab's 3 methods with dispersion agree on the sign, and span 0.23 eV, or 33% of r²SCAN+rVV10's value. RPBE, without dispersion, has the opposite sign to r²SCAN+rVV10."}, "relaxed_poses_above_the_lowest_in_r²SCAN+rVV10_eV": "0.00, 0.00, 0.00, 0.00, 0.14, 0.14. These are the relaxations' own energies, before any search for a lower magnetic state.", "held_by": "no bond or hydrogen bond, going by distances", "shortest_distances_Å": {"its O to the face's Cu": 2.41}, "states": {"the surface alone": {"bonded_neighbours_Å": {"Cu49": "9 Cu at 2.50 to 2.52", "Cu61": "9 Cu at 2.50 to 2.52"}, "bader_charges_e": {"Cu49": -0.03, "Cu61": -0.03}, "work_function_eV": 4.93, "d_band_centres_from_the_fermi_level_eV": {"Cu49": -2.64, "Cu61": -2.64}, "dipole_e_Å": 0.0}, "the free molecule": {"bonded_neighbours_Å": {"Si65": "O79 1.65, C66 1.86, C70 1.87, C74 1.87", "H71": "C70 1.09", "O79": "C78 1.41, Si65 1.65"}, "bader_charges_e": {"Si65": 3.05, "H71": 0.0, "O79": -1.42}, "homo_lumo_gap_eV": {"r²SCAN+rVV10": 6.26}}, "the bound molecule": {"bonded_neighbours_Å": {"Cu49": "9 Cu at 2.53 to 2.59", "Cu61": "9 Cu at 2.48 to 2.54", "Si65": "O79 1.68, C70 1.86, C74 1.86, C66 1.87", "H71": "C70 1.10", "O79": "C78 1.43, Si65 1.68"}, "bader_charges_e": {"Cu49": 0.12, "Cu61": -0.01, "Si65": 3.04, "H71": 0.0, "O79": -1.4, "sum over the atoms from the gas": -0.05}, "work_function_eV": 3.81, "dipole_e_Å": 0.55}}, "vibrations": {"method": "r²SCAN+rVV10, harmonic, with imaginary wavenumbers written as negative", "moving_atoms": "C4H12OSi", "zero_point_energy_less_the_reactants_eV": -0.01, "wavenumbers_per_cm": [3106, 3095, 3092, 3090, 3072, 3063, 3047, 3020, 3017, 2983, 2952, 2947, 1481, 1471, 1462, 1452, 1450, 1437, 1428, 1426, 1416, 1273, 1267, 1259, 1180, 1164, 1044, 856, 851, 841, 760, 750, 707, 684, 677, 657, 601, 343, 280, 270, 233, 200, 196, 185, 156, 135, 126, 103, 95, 65, 39, 35, 27, 17]}, "positions_Å": "Cu49 -0.02 5.82 12.27; Cu61 -2.54 5.82 12.12; Si65 -0.99 5.33 15.76; C66 -0.48 5.85 17.48; H67 -1.32 5.69 18.16; H68 -0.24 6.92 17.52; H69 0.37 5.29 17.87; C70 -2.57 6.19 15.31; H71 -3.04 5.76 14.41; H72 -3.30 6.09 16.12; H73 -2.42 7.26 15.12; C74 -1.16 3.48 15.69; H75 -1.87 3.12 16.45; H76 -0.21 2.97 15.85; H77 -1.54 3.15 14.71; C78 1.56 5.67 15.05; O79 0.19 5.83 14.67; H80 1.72 6.01 16.08; H81 2.17 6.30 14.39; H82 1.88 4.63 14.95"}, "reactions": [{"sort": "scission of one of its C–H bonds", "equation": "SiMe₃(OMe) → C₄H₁₁OSi* + H*, by C–H scission", "reacting_bonds": {"where_the_path's_search_began": "at a C bonded to three H and one Si, over one Cu atom", "bonds_to_break": ["C70–H71"], "pairs_that_the_search_drew_together": ["H71–Cu61", "C70–Cu61"]}, "outcome": "One saddle was found on the path.", "values": [{"quantity": "barrier, from the bound molecule to the highest saddle", "eV": {"r²SCAN+rVV10": 1.22, "optB88-vdW": 1.41, "rev-vdW-DF2": 1.31, "RPBE": 1.63}, "agreement": "The slab's 3 methods with dispersion span 0.19 eV, or 16% of r²SCAN+rVV10's value."}, {"quantity": "energy of the highest saddle, from the reactants apart", "eV": {"r²SCAN+rVV10": 0.53, "optB88-vdW": 0.81, "rev-vdW-DF2": 0.85, "RPBE": 2.23}, "agreement": "The slab's 3 methods with dispersion agree on the sign, and span 0.32 eV, or 60% of r²SCAN+rVV10's value. RPBE, without dispersion, has the same sign as r²SCAN+rVV10."}, {"quantity": "reaction energy with all the products on the surface, from the reactants apart", "eV": {"r²SCAN+rVV10": -0.37, "optB88-vdW": 0.11, "rev-vdW-DF2": 0.13, "RPBE": 1.6}, "agreement": "The slab's 3 methods with dispersion disagree on the sign, and span 0.50 eV, or 135% of r²SCAN+rVV10's value. RPBE, without dispersion, has the opposite sign to r²SCAN+rVV10."}], "states": [{"state": "the path's start", "is": "a minimum", "energy_eV": -0.68, "lengths_Å": {"C70–H71": 1.1, "H71–Cu61": 2.42, "C70–Cu61": 3.2}, "bonded_neighbours_Å": {"Cu61": "9 Cu at 2.48 to 2.54", "C70": "H73 1.09, H72 1.09, H71 1.10, Si65 1.86", "H71": "C70 1.10"}, "bader_charges_e": {"Cu61": -0.01, "C70": -0.78, "H71": 0.01, "sum over the atoms from the gas": -0.05}, "work_function_eV": 3.81, "dipole_e_Å": 0.55}, {"state": "the saddle", "is": "a saddle", "energy_eV": 0.53, "lengths_Å": {"C70–H71": 1.68, "H71–Cu61": 1.61, "C70–Cu61": 2.14}, "imaginary_wavenumber_per_cm": 968, "bonded_neighbours_Å": {"Cu61": "H71 1.61, C70 2.14, 9 Cu at 2.53 to 2.62", "C70": "H73 1.09, H72 1.10, Si65 1.85, Cu61 2.14", "H71": "Cu61 1.61, Cu57 1.85"}, "bader_charges_e": {"Cu61": 0.17, "C70": -0.97, "H71": -0.1, "sum over the atoms from the gas": -0.3}, "work_function_eV": 3.66, "dipole_e_Å": 0.62, "other_bonds_since_the_reactants": "Cu49–O79 and Cu57–H71 formed"}, {"state": "the path's end", "is": "a minimum", "energy_eV": -0.37, "lengths_Å": {"C70–H71": 2.88, "H71–Cu61": 1.77, "C70–Cu61": 2.16}, "bonded_neighbours_Å": {"Cu61": "H71 1.77, C70 2.16, 9 Cu at 2.50 to 2.64", "C70": "H72 1.10, H73 1.12, Si65 1.86, Cu61 2.16, Cu50 2.18", "H71": "Cu60 1.68, Cu57 1.70, Cu61 1.77"}, "bader_charges_e": {"Cu61": 0.23, "C70": -1.12, "H71": -0.31, "sum over the atoms from the gas": -0.7}, "work_function_eV": 3.71, "dipole_e_Å": 0.6, "other_bonds_since_the_reactants": "Cu49–O79, Cu50–C70, Cu57–H71 and Cu60–H71 formed"}], "vibrations_at_its_top": {"method": "r²SCAN+rVV10, harmonic, with imaginary wavenumbers written as negative", "moving_atoms": "C4H12CuOSi", "zero_point_energy_less_the_reactants_eV": -0.17, "wavenumbers_per_cm": [3102, 3096, 3090, 3078, 3058, 3057, 3050, 3015, 3003, 2977, 2975, 1480, 1476, 1463, 1449, 1449, 1434, 1427, 1424, 1344, 1273, 1265, 1189, 1167, 1038, 994, 915, 839, 816, 772, 735, 717, 711, 675, 612, 600, 519, 395, 354, 278, 254, 227, 208, 178, 170, 165, 153, 133, 123, 116, 100, 99, 87, 55, 38, 34, -977]}, "positions_Å": {"the saddle": "Cu49 0.00 5.82 12.25; Cu57 -5.07 5.80 12.13; Cu61 -2.53 5.83 12.31; Si65 -1.35 5.37 15.31; C66 -1.30 6.21 16.99; H67 -2.25 6.07 17.50; H68 -1.13 7.28 16.88; H69 -0.52 5.80 17.64; C70 -2.87 5.95 14.42; H71 -3.71 5.17 13.19; H72 -3.72 5.49 14.93; H73 -3.02 7.03 14.47; C74 -1.33 3.53 15.53; H75 -2.15 3.21 16.17; H76 -0.39 3.19 15.99; H77 -1.43 2.99 14.58; C78 1.29 5.79 15.08; O79 0.01 5.88 14.45; H80 1.23 6.09 16.12; H81 1.97 6.46 14.55; H82 1.68 4.76 15.01", "the path's end": "Cu49 0.03 5.79 12.23; Cu50 -1.27 8.01 12.17; Cu57 -5.07 5.80 12.15; Cu60 -3.78 3.63 12.16; Cu61 -2.53 5.86 12.32; Si65 -1.42 6.11 15.17; C66 -1.04 7.06 16.74; H67 -1.97 7.43 17.17; H68 -0.41 7.92 16.52; H69 -0.55 6.45 17.49; C70 -2.27 7.24 13.96; H71 -3.89 5.03 13.10; H72 -3.28 7.48 14.32; H73 -1.70 8.18 14.12; C74 -2.29 4.52 15.61; H75 -3.33 4.71 15.87; H76 -1.80 4.05 16.47; H77 -2.28 3.81 14.78; C78 1.06 5.03 15.10; O79 0.05 5.78 14.41; H80 1.04 5.26 16.17; H81 2.03 5.31 14.69; H82 0.90 3.96 14.95"}}, {"sort": "scission of its Si–OMe bond", "equation": "SiMe₃(OMe) → SiMe₃* + OMe*", "reacting_bonds": {"where_the_path's_search_began": "with only the ligand brought to a Cu atom bonded to nine Cu", "bonds_to_break": ["Si65–O79"], "pairs_that_the_search_drew_together": ["O79–Cu60"]}, "outcome": "One saddle was found on the path.", "values": [{"quantity": "barrier, from the bound molecule to the highest saddle", "eV": {"r²SCAN+rVV10": 1.38, "optB88-vdW": 1.48, "rev-vdW-DF2": 1.42, "RPBE": 1.91}, "agreement": "The slab's 3 methods with dispersion span 0.10 eV, or 7% of r²SCAN+rVV10's value."}, {"quantity": "energy of the highest saddle, from the reactants apart", "eV": {"r²SCAN+rVV10": 0.69, "optB88-vdW": 0.88, "rev-vdW-DF2": 0.96, "RPBE": 2.51}, "agreement": "The slab's 3 methods with dispersion agree on the sign, and span 0.27 eV, or 39% of r²SCAN+rVV10's value. RPBE, without dispersion, has the same sign as r²SCAN+rVV10."}, {"quantity": "reaction energy with all the products on the surface, from the reactants apart", "eV": {"r²SCAN+rVV10": -0.21, "optB88-vdW": 0.16, "rev-vdW-DF2": 0.22, "RPBE": 1.73}, "agreement": "The slab's 3 methods with dispersion disagree on the sign, and span 0.43 eV, or 205% of r²SCAN+rVV10's value. RPBE, without dispersion, has the opposite sign to r²SCAN+rVV10."}], "states": [{"state": "the saddle", "is": "a saddle", "energy_eV": 0.69, "lengths_Å": {"Si65–O79": 2.1, "O79–Cu60": 2.09}, "imaginary_wavenumber_per_cm": 139, "bonded_neighbours_Å": {"Cu60": "O79 2.09, 9 Cu at 2.50 to 2.60", "Si65": "C66 1.89, C74 1.89, C70 1.93, O79 2.10, Cu56 2.47", "O79": "C78 1.44, Cu57 2.06, Cu60 2.09, Si65 2.10"}, "bader_charges_e": {"Cu60": 0.18, "Si65": 2.54, "O79": -1.22, "sum over the atoms from the gas": -0.31}, "work_function_eV": 4.28, "dipole_e_Å": 0.32, "other_bonds_since_the_reactants": "Cu56–Si65 and Cu57–O79 formed"}, {"state": "the path's end", "is": "a minimum", "energy_eV": -0.21, "lengths_Å": {"Si65–O79": 4.12, "O79–Cu60": 2.02}, "bonded_neighbours_Å": {"Cu60": "O79 2.02, 9 Cu at 2.47 to 2.67", "Si65": "C70 1.90, C66 1.90, C74 1.90, Cu51 2.53, Cu55 2.60, Cu56 2.68", "O79": "C78 1.43, Cu61 2.01, Cu57 2.01, Cu60 2.02"}, "bader_charges_e": {"Cu60": 0.2, "Si65": 2.14, "O79": -1.16, "sum over the atoms from the gas": -0.6}, "work_function_eV": 4.04, "dipole_e_Å": 0.44, "other_bonds_since_the_reactants": "Cu51–Si65, Cu55–Si65, Cu56–Si65, Cu57–O79 and Cu61–O79 formed"}]}], "rates": {"about": "Rates are by transition-state theory, from each named method's energies on r²SCAN+rVV10's structures, with a value for each temperature. The spread is the range of the methods' logarithms. rev-vdW-DF2 and optB88-vdW are close kin, so their agreement shows little. Gases are ideal, with their translation, rigid rotation, symmetry number and spin. Calculated vibrations are r²SCAN+rVV10's harmonic ones, of the whole molecule and of the surface's light atoms that it engages. A small imaginary one counts as real, and any under 50 cm⁻¹ is raised to that. Estimated vibrations come from a rule of ours, which turns a gas's rigid motions into soft vibrations and is fitted to calculated ones, so their prefactors are only typical ones. On 919 calculated states, most of them outside that fit, it misses the free energy's thermal part by 12% on average (about 13-fold in a rate at 280 °C), and by far more with bulky ligands, so it's shifted to match a like calculated state where there is one. Every site is taken to cover 0.2 nm², to match the calculated one, to ignore its neighbours and to trap each molecule that strikes it while it's empty. Desorption follows from that by detailed balance. “At once” marks a constant over kT/h, about 10¹³ s⁻¹, where this theory fails and no spread is given. A reaction's rate is how fast an unreacted site is converted for good, if that were its only reaction. A product can fall back until its by-product leaves, or until a further step uses it up, which is assumed to take a second. Only the time that a site spends unreacted is counted, so a rate can exceed that step's. An H atom that splits off an arriving molecule on a metal is assumed not to return. The rate includes the wait for a molecule, so it can't exceed the collisions, and methods that all reach that limit may still differ on the barrier. Tunnelling, other conformers and a weakly bound molecule's free gliding are left out, so the spread isn't the whole error. These are single steps on an ideal face, and not rates of growth.", "celsius": [150, 250, 350, 450], "gas_pressure_Pa": 10, "log10_collisions_with_a_site_per_second": [4.4, 4.4, 4.3, 4.3], "the_whole_molecule": {"vibrations": "calculated", "entropy_of_adsorption_J_per_mol_K_at_250_C_and_1_bar": -173, "desorption": {"log10_prefactor_per_second_at_250_C": 17.2, "arrhenius_activation_energy_eV_at_250_C": {"r²SCAN+rVV10": 0.61, "optB88-vdW": 0.52}, "log10_rate_constant_per_second": {"r²SCAN+rVV10": [9.9, 11.3, 12.2, 12.9], "rev-vdW-DF2": [12.6, "at once", "at once", "at once"], "optB88-vdW": [11.0, 12.2, 13.0, "at once"], "spread": [2.7, null, null, null]}}, "log10_share_of_sites_taken_if_it_did_not_react": {"r²SCAN+rVV10": [-5.5, -7.0, -7.9, -8.6], "rev-vdW-DF2": [-8.2, -9.2, -9.8, -10.2], "optB88-vdW": [-6.6, -7.8, -8.7, -9.2], "spread": [2.7, 2.2, 1.9, 1.6]}}, "reactions": [{"equation": "SiMe₃(OMe) → C₄H₁₁OSi* + H*, by C–H scission", "note": "By r²SCAN+rVV10 at 150 °C its H could return within a second, so its rate holds only if that H is carried off.", "vibrations": "calculated", "over_its_transition_state_from_the_bound_molecule": {"log10_prefactor_per_second_at_250_C": 12.2, "arrhenius_activation_energy_eV_at_250_C": {"r²SCAN+rVV10": 1.07, "rev-vdW-DF2": 1.16, "optB88-vdW": 1.27}, "log10_rate_constant_per_second": {"r²SCAN+rVV10": [-0.5, 1.9, 3.6, 4.8], "rev-vdW-DF2": [-1.6, 1.0, 2.8, 4.2], "optB88-vdW": [-2.8, 0.1, 2.0, 3.4], "spread": [2.3, 1.8, 1.6, 1.4]}}, "log10_reverse_rate_constant_per_second": {"r²SCAN+rVV10": [3.0, 5.0, 6.4, 7.4], "rev-vdW-DF2": [5.0, 6.7, 7.8, 8.6], "optB88-vdW": [5.3, 6.9, 7.9, 8.7], "spread": [2.3, 1.9, 1.5, 1.3]}, "log10_chance_that_a_colliding_molecule_reacts_before_it_leaves": {"r²SCAN+rVV10": [-10.4, -9.4, -8.6, -8.1], "rev-vdW-DF2": [-14.3, -12.5, -11.3, -10.3], "optB88-vdW": [-13.8, -12.1, -11.0, -10.1], "spread": [3.9, 3.1, 2.7, 2.2]}, "log10_rate_per_site_per_second_if_it_were_the_only_reaction": {"r²SCAN+rVV10": [-6.0, -5.0, -4.3, -3.8], "rev-vdW-DF2": [-9.9, -8.1, -6.9, -6.0], "optB88-vdW": [-9.4, -7.8, -6.6, -5.8], "spread": [3.9, 3.1, 2.6, 2.2]}}, {"equation": "SiMe₃(OMe) → SiMe₃* + OMe*", "note": "By r²SCAN+rVV10 at 150 °C its product mostly falls back, so its rate rests on the assumed further step, and would be higher if that is quicker, as when its parts move apart on the metal or one of them desorbs.", "vibrations": "calculated and estimated", "over_its_transition_state_from_the_bound_molecule": {"log10_prefactor_per_second_at_250_C": 11.6, "log10_rate_constant_per_second": {"r²SCAN+rVV10": [-4.5, -1.5, 0.6, 2.2], "rev-vdW-DF2": [-5.0, -1.8, 0.3, 1.9], "optB88-vdW": [-5.7, -2.4, -0.1, 1.5], "spread": [1.2, 0.9, 0.7, 0.7]}}, "log10_rate_per_site_per_second_if_it_were_the_only_reaction": {"r²SCAN+rVV10": [-11.4, -12.0, -12.4, -12.6], "rev-vdW-DF2": [-16.5, -16.1, -15.8, -15.6], "optB88-vdW": [-15.8, -15.5, -15.3, -15.2], "spread": [5.1, 4.1, 3.4, 3.0]}}]}, "run_times": ["placing of the adsorbate's starts, by geometry alone: 3 s on 4 vCPUs (AMD EPYC).", "relaxations with a learned potential, and not DFT, 2 runs (82 atoms): 1 to 25 s each on one shared H100.", "anneals by molecular dynamics, and relaxations with a learned potential, and not DFT, 3 runs (82 atoms): 5 to 79 s each on one shared H100.", "search for poses with the learned potential PET-MAD-S 1.6.0 and D3 (82 atoms): 1,011 s on 16 vCPUs (AMD EPYC).", "r²SCAN+rVV10 relaxation, with the learned potential PET-MAD choosing the steps, 9 runs (64 to 82 atoms): 85 to 497 s each on 16 vCPUs (AMD EPYC, Intel Xeon).", "r²SCAN+rVV10 single point, with a search for lower electronic states, 10 runs (64 to 82 atoms): 797 to 1,433 s each on 16 vCPUs (AMD EPYC, Intel Xeon).", "r²SCAN+rVV10 relaxation of a molecule in the DFT code, with the learned potential PET-MAD choosing the steps (18 atoms): 22 s on 8 vCPUs (AMD EPYC).", "r²SCAN+rVV10 single point of a molecule in the DFT code, with a search for lower electronic states (18 atoms): 29 s on 8 vCPUs (AMD EPYC).", "search for the step's paths with the learned potential PET-MAD and D3(BJ), 2 runs (82 atoms): 1,417 to 2,981 s each on 16 vCPUs (AMD EPYC).", "r²SCAN+rVV10 search for saddles and their ends in the DFT code, with the learned potential PET-MAD choosing the steps, 2 runs (82 atoms): 5,985 to 7,022 s each on 16 vCPUs (AMD EPYC).", "rev-vdW-DF2 single point of a molecule in the DFT code, with a search for lower electronic states (18 atoms): 45 s on 8 vCPUs (AMD EPYC).", "optB88-vdW single point of a molecule in the DFT code, with a search for lower electronic states (18 atoms): 34 s on 8 vCPUs (AMD EPYC).", "RPBE single point of a molecule in the DFT code, with a search for lower electronic states (18 atoms): 24 s on 8 vCPUs (AMD EPYC).", "rev-vdW-DF2 single point, with a search for lower electronic states, 2 runs (64 to 82 atoms): 259 to 537 s each on 16 vCPUs (AMD EPYC).", "optB88-vdW single point, with a search for lower electronic states, 2 runs (64 to 82 atoms): 250 to 546 s each on 16 vCPUs (AMD EPYC).", "RPBE single point, with a search for lower electronic states, 2 runs (64 to 82 atoms): 344 to 490 s each on 16 vCPUs (AMD EPYC, Intel Xeon).", "rev-vdW-DF2 single points on 3 structures in the DFT code, with a search for lower electronic states, 2 runs (82 atoms): 1,779 to 1,805 s each on 16 vCPUs (AMD EPYC).", "optB88-vdW single points on 3 structures in the DFT code, with a search for lower electronic states, 2 runs (82 atoms): 1,458 to 1,769 s each on 16 vCPUs (AMD EPYC, Intel Xeon).", "RPBE single points on 3 structures in the DFT code, with a search for lower electronic states, 2 runs (82 atoms): 1,500 to 2,413 s each on 16 vCPUs (AMD EPYC, Intel Xeon).", "r²SCAN+rVV10 force constants by finite differences in the DFT code, 9 runs (64 to 82 atoms): 418 to 5,019 s each on 16 vCPUs (AMD EPYC).", "r²SCAN+rVV10 force constants by finite differences in the DFT code (18 atoms): 855 s on 8 vCPUs (AMD EPYC)."]}